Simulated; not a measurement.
{"formula": "Ga2TeSe4", "space_group": "I4/m", "property": "Seebeck coefficient against doping and temperature", "of": {"carriers": "holes"}, "method": {"name": "Boltzmann equation at a constant relaxation time, on HSE06's bands with spin–orbit coupling", "program": "The DFT code and BoltzTraP2 26.3.1", "known_error": "In our only tests with gaps over 1 eV in r²SCAN, on three oxides and TiCoSb, whose gaps reach 2.2 eV, it fell short of all 14 measured coefficients, typically by a third. Our tests had bands that were fitted to HSE06's levels at fewer k-points."}, "notes": ["Each mass is that of one parabolic band with as many holes and the same conductivity or Seebeck coefficient.", "The values without an axis are for grains of all orientations side by side.", "While one sign of carrier conducts, the coefficient depends on how the relaxation time changes with energy, and not on its length. The second set of values has scattering in proportion to the density of states, which in doped crystals missed measurements by more, nearly always falling short, and sometimes had the wrong sign.", "Doping only moves the Fermi level in the static crystal's bands, which is crude at 10²¹ per cm³. Phonon drag and polarons are left out, and whether the crystal can be so doped or so heated isn't calculated.", "The remaining notes are on the crystal's structure and ground state.", "The gap in r²SCAN+rVV10 is typically 20 to 30% too narrow, by our tests."], "structure": {"cell": {"a": 7.509, "c": 6.402}, "sites": [["Ga", "4d", 0, 0.5, 0.25], ["Te", "2a", 0, 0, 0], ["Se", "8h", 0.1769, 0.3329, 0]], "relaxed_in": "r²SCAN+rVV10", "starting_structure": "a calculated one, made by putting other elements into a structure from the Materials Project or the Crystallography Open Database and relaxing it with the learned potential PET-OMat"}, "values": {"net_doping_per_cm3": [1e+18, 1e+19, 1e+20, 1e+21], "seebeck_coefficient_microvolt_per_K": {"300 K": [587, 390, 202, 88], "600 K": [704, 506, 313, 150], "900 K": [766, 568, 371, 187]}, "seebeck_coefficient_with_scattering_by_density_of_states_microvolt_per_K": {"300 K": [532, 334, 148, 23], "600 K": [620, 422, 228, 67], "900 K": [682, 484, 288, 112]}, "seebeck_coefficient_by_axis_microvolt_per_K": {"a": {"300 K": [605, 408, 221, 105], "600 K": [732, 534, 340, 169], "900 K": [788, 590, 392, 202]}, "c": {"300 K": [569, 371, 182, 52], "600 K": [660, 462, 268, 102], "900 K": [717, 519, 323, 141]}}, "conductivity_over_relaxation_time_1e18_per_ohm_m_s": {"300 K": [0.025, 0.25, 2.4, 22], "600 K": [0.022, 0.22, 2.2, 20], "900 K": [0.019, 0.19, 1.9, 17]}, "conductivity_over_relaxation_time_by_axis_1e18_per_ohm_m_s": {"a": {"300 K": [0.018, 0.19, 1.9, 22], "600 K": [0.02, 0.2, 2.1, 22], "900 K": [0.02, 0.2, 2.0, 20]}, "c": {"300 K": [0.037, 0.36, 3.5, 21], "600 K": [0.026, 0.26, 2.5, 17], "900 K": [0.018, 0.18, 1.7, 13]}}, "fermi_level_below_the_valence_band_top_eV": {"300 K": [-0.11, -0.05, 0.02, 0.15], "600 K": [-0.28, -0.16, -0.04, 0.12], "900 K": [-0.49, -0.31, -0.13, 0.08]}, "conductivity_mass_in_electron_masses": {"300 K": [1.1, 1.1, 1.2, 1.3], "600 K": [1.3, 1.3, 1.3, 1.4], "900 K": [1.5, 1.5, 1.5, 1.6]}, "seebeck_mass_in_electron_masses": {"300 K": [2.1, 2.1, 2.1, 3.1], "600 K": [2.6, 2.6, 2.6, 3.1], "900 K": [2.8, 2.8, 2.8, 2.8]}, "highest_power_factor_over_relaxation_time_1e10_W_per_m_K2_s": {"300 K": 17, "600 K": 45, "900 K": 61}, "doping_at_that_power_factor_per_cm3": {"300 K": 1e+21, "600 K": 1e+21, "900 K": 1e+21}, "seebeck_coefficient_at_that_power_factor_microvolt_per_K": {"300 K": 88, "600 K": 150, "900 K": 187}, "with_a_coefficient_of_at_least_100_microvolt_per_K": {"highest_power_factor_over_relaxation_time_1e10_W_per_m_K2_s": {"300 K": 14}, "doping_at_that_power_factor_per_cm3": {"300 K": 6e+20}, "seebeck_coefficient_at_that_power_factor_microvolt_per_K": {"300 K": 100}}, "gap_of_these_bands_eV": 2.21}, "ground_state": {"method": "r²SCAN+rVV10", "program": "dft", "energy_above_hull_meV_per_atom": 0, "magnetic_order": "none"}, "notes_on_the_results": {"notes": ["HSE06's levels were calculated at every k-point. A rough fit to them, from r²SCAN's bands, served only to choose the first of those k-points.", "The bands have a gap of 2.21 eV, against a gap of 1.76 eV in r²SCAN with spin–orbit coupling.", "Within 0.3 eV of their top, the valence bands have maxima at a point near k = (0.01, 0, 0.49) (2 valleys). Here k is in the reciprocal axes of the conventional cell. Valleys with a barrier of under 15 meV between them count as one. Where two bands cross, the interpolation can make the crossing look like a valley.", "The sums count the calculated bands' states within 1.2 eV of the band edges, with BoltzTraP2's limit on the Fermi function's argument (fd._FD_XMAX) set to 60. For the second set, our script finds the mean squared velocity at each energy in bins of 0.005 meV, on up to eight randomly shifted k-meshes.", "BoltzTraP2 interpolated the bands from 399 k-points that symmetry leaves distinct, and misses further points near the edges by about 1 meV. As a check, the sums were repeated with those further points in the interpolation, with other random shifts. That changes the given tables of Seebeck coefficients and conductivities by 1% or less, with a coefficient's size taken as at least 86 μV/K and at most 500.", "The highest power factor is sought among the dopings of 10¹⁷ to 10²¹ per cm³ that give the coefficient the carriers' own sign, and leave the Fermi level within 0.5 eV of the gap. At 300, 600 and 900 K it is still rising at one of those limits. At 300 K its coefficient is under 100 μV/K in size, so the carriers' own conduction of heat would leave a poor thermoelectric."]}, "run_times": {"this_property": ["r²SCAN single point, 2 runs (7 atoms): 6 s (45 k-points) and 11 s (6×6×6 k-mesh) on 4 vCPUs (AMD EPYC).", "r²SCAN single point with band energies, 3 runs (7 atoms, 45 k-points): from 6 s to 9 s (both of those: bands at 45 k-points) on 4 vCPUs (AMD EPYC), summing to 24 s.", "r²SCAN+SOC single point with band energies, 6 runs (7 atoms, 45 k-points): from 8 s (bands at 29 k-points) to 44 s (bands at 84 k-points) on 16 vCPUs, summing to 2.2 min.", "r²SCAN+SOC single point with band energies, 4 runs (7 atoms, 45 k-points): from 10 s (bands at 11 k-points) to 19 s (bands at 14 k-points) on 4 vCPUs, summing to 60 s.", "Gaussian-process model of a hybrid's correction to the bands, 4 runs: 2 s each on 4 vCPUs (AMD EPYC), summing to 8 s.", "HSE06+SOC single point with band energies, 3 runs (7 atoms, 3×3×3 k-mesh, light settings): from 48 s (bands at 12 k-points) to 60 s (bands at 18 k-points) on 16 vCPUs (AMD EPYC), summing to 2.6 min.", "HSE06+SOC single point with band energies, 4 runs (7 atoms, 3×3×3 k-mesh, light settings): from 3.0 min (bands at 25 k-points) to 12 min (bands at 153 k-points) on 16 vCPUs (Intel Xeon), summing to 38 min.", "BoltzTraP2, band interpolation and Boltzmann transport, 2 runs (7 atoms, 7 bands): 41 s (439 irreducible k-points) and 42 s (399 irreducible k-points) on 4 vCPUs (Intel Xeon).", "BoltzTraP2, band interpolation and search for valleys (7 atoms, 7 bands, 399 irreducible k-points): 18 s on 4 vCPUs (Intel Xeon).", "Together these used 12 vCPU-hours."]}}